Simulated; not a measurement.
{"title": "Co dissolved in IrO₂", "series": ["Co in conducting borides, oxides and phosphides, between the sites", "Co in conducting borides, oxides and phosphides, on a metal's site", "Co in conducting borides, oxides and phosphides, on a non-metal's site", "Guests in IrO₂, between the sites", "Guests in IrO₂, on the Ir site", "Guests in IrO₂, on the O site"], "method": "Plane-wave PAW DFT in our DFT code, in a neutral periodic cell of the ideal crystal, of fixed size, at 0 K, with no zero-point energy or spin–orbit coupling. The learned potential PET-MAD-S 1.6 proposed starting structures, and gives none of the values. r²SCAN relaxed them with quicker settings: a 2×2×2 k-mesh, a smearing of 0.2 eV, coarser grids, larger cores for a host's late metals, and plane waves that fade out around 390 eV. r²SCAN's energies are single points at those structures, on a 5×5×5 mesh (interpolated from a coarser one) with that cutoff at 570 eV and a search for lower electronic and magnetic states, and are extrapolated from a smearing of 0.1 eV to none. PBEsol, RPBE and optB86b-vdW gave single points on the coarse mesh, with spin only where r²SCAN has moments and with those structures stretched to each one's own lattice, and take r²SCAN's correction for the mesh.", "definitions": "A solution energy is that of putting one guest atom in the crystal, and is positive where that costs energy. The guest comes from hexagonal close-packed Co, whose atoms' moments, in μB, are 1.8 in r²SCAN, 1.6 in PBEsol, 1.6 in RPBE and 1.6 in optB86b-vdW. A removed host atom goes to a reservoir at either of two limits. Each is where the host meets that pure element (face-centred cubic Ir; O₂ gas) or, if that comes first, where the other element's vacancies cost nothing. Each method has its own limits, which are named as in r²SCAN. These are outer bounds, which ignore antisites, the host's other compounds and any that the guest would form. A relaxation volume is by how much the defect would swell the crystal at a fixed shape (which the bulk modulus also assumes), from the cell's pressure. The strain energy is roughly what that swelling would take off the solution energy, and hasn't been taken off. A route's highest saddle includes the making of any vacancy, and so is its activation energy in equilibrium, along its easiest direction. Routes and sites that aren't listed aren't compared, and may be lower.", "known_errors": "These solution energies haven't been checked against measurements. Interstitials' barriers in compounds haven't been checked against measurements. In compounds, activation energies were on average 51% off the measured ones, and 9 of 10 were too high. That misses our mark for the values. In tests, a final mesh 1.6 times as dense moved 9 solution energies by 0.03 eV on average (0.9% of their size, and 0.06 eV at most). Cells of twice the size moved 15 solution energies by 0.05 eV on average (1.4% of their size, and 0.19 eV at most). VASP in our DFT code's place moved 9 solution energies by 0.01 eV on average (0.3% of their size, and 0.03 eV at most).", "doubts": ["Some of these results are doubtful; see the notes after them."], "host": {"name": "IrO₂", "structure": "rutile", "space_group": "P4_2/mnm (136)", "r²SCAN lattice constants, Å": [4.488, 4.488, 3.161], "r²SCAN bulk modulus, GPa": 305, "supercell": "144 sites, at least 12.69 Å from their images", "formation energy, eV per atom": {"r²SCAN": -0.95, "PBEsol": -0.88, "RPBE": -0.61, "optB86b-vdW": -0.95}, "r²SCAN mean Bader charges, e": {"Ir": 1.86, "O": -0.93}, "r²SCAN chemical potentials, in eV from the pure elements'": {"Ir-rich": {"Ir": 0.0, "O": -1.43}, "O-rich": {"Ir": -2.86, "O": 0.0}}}, "sites": {"on the Ir site": {"solution energy, eV": {"against pure Ir": {"r²SCAN": -0.7, "PBEsol": -0.36, "RPBE": -0.56, "optB86b-vdW": -0.45}, "Ir-rich": {"r²SCAN": -0.7, "PBEsol": -0.36, "RPBE": -0.56, "optB86b-vdW": -0.45}, "O-rich": {"r²SCAN": -3.56, "PBEsol": -3.02, "RPBE": -2.39, "optB86b-vdW": -3.29}}, "agreement": "r²SCAN, PBEsol, RPBE and optB86b-vdW put its value against pure Ir from -0.70 to -0.36 eV, a spread of 49% of r²SCAN's value.", "in r²SCAN": {"guest's nearest atoms' distances, Å": {"O": [1.96, 1.96, 2.0, 2.0, 2.0, 2.0]}, "guest's Bader charge, e": 1.6, "guest's Bader volume, Å³": 8.0, "guest's moment, μB": 2.76, "relaxation volume, Å³": -2.0, "guest's moment in the other methods, μB": {"PBEsol": 0.0, "RPBE": 2.47, "optB86b-vdW": 0.0}, "those distances in the perfect crystal, Å": {"O": [1.96, 1.96, 1.99, 1.99, 1.99, 1.99]}, "guest's distance from the site, Å": 0.0, "largest move of a host atom, Å": 0.03, "strain energy of the fixed cell, eV": 0.0, "atoms around the guest (x y z from it, Å)": "O 1.39 1.39 0.00; O -1.39 -1.39 0.00; O 0.86 -0.86 1.59; O 0.86 -0.86 -1.59; O -0.86 0.86 -1.59; O -0.86 0.86 1.59; Ir 0.00 0.00 3.14; Ir 0.00 0.00 -3.14; O 3.09 -1.38 0.00; O -3.09 1.38 0.00; O 1.38 -3.09 0.00; O -1.38 3.09 0.00"}}, "on the O site": {"solution energy, eV": {"against pure O": {"r²SCAN": 4.55, "PBEsol": 5.16, "RPBE": 4.33, "optB86b-vdW": 5.05}, "Ir-rich": {"r²SCAN": 3.12, "PBEsol": 3.83, "RPBE": 3.42, "optB86b-vdW": 3.63}, "O-rich": {"r²SCAN": 4.55, "PBEsol": 5.16, "RPBE": 4.33, "optB86b-vdW": 5.05}}, "agreement": "r²SCAN, PBEsol, RPBE and optB86b-vdW put its value against pure O from 4.33 to 5.16 eV, a spread of 18% of r²SCAN's value.", "in r²SCAN": {"guest's nearest atoms' distances, Å": {"O": [1.99, 2.26, 2.26, 2.37, 2.38], "Ir": [2.27, 2.44, 2.44, 2.52]}, "guest's Bader charge, e": 0.81, "guest's Bader volume, Å³": 9.4, "guest's moment, μB": 2.01, "relaxation volume, Å³": 6.3, "those distances in the perfect crystal, Å": {"Ir": [1.96, 1.99, 1.99], "O": [2.43]}, "guest's distance from the site, Å": 1.24, "largest move of a host atom, Å": 0.13, "strain energy of the fixed cell, eV": 0.02, "atoms around the guest (x y z from it, Å)": "O -1.73 0.97 0.00; O 0.50 1.55 1.57; O 0.50 1.55 -1.57; Ir -0.38 -2.24 0.00; O -1.24 -1.28 1.57; O -1.24 -1.28 -1.57; Ir 1.89 0.11 1.54; Ir 1.89 0.11 -1.54; Ir -0.38 2.49 0.00; O 2.75 0.96 0.00; Ir -2.66 0.12 1.59; Ir -2.66 0.12 -1.60; O 1.01 -0.74 3.14; O 1.01 -0.74 -3.14; O 0.49 -3.01 1.58; O 0.49 -3.01 -1.59"}}, "added, as an interstitial": {"solution energy, eV": {"r²SCAN": 2.05, "PBEsol": 2.76, "RPBE": 2.61, "optB86b-vdW": 2.59}, "agreement": "r²SCAN, PBEsol, RPBE and optB86b-vdW put it from 2.05 to 2.76 eV, a spread of 35% of r²SCAN's value.", "in r²SCAN": {"form": "The guest lies off the sites, 1.81 Å from the nearest.", "guest's nearest atoms' distances, Å": {"O": [1.92, 1.92, 1.92, 1.92], "Ir": [2.49, 2.49, 2.49, 2.49]}, "guest's Bader charge, e": 1.16, "guest's Bader volume, Å³": 8.2, "guest's moment, μB": 2.17, "relaxation volume, Å³": 10.6, "atoms around the guest (x y z from it, Å)": "O 0.94 1.46 -0.82; O -1.46 0.94 0.82; O -0.94 -1.46 -0.82; O 1.46 -0.94 0.82; Ir 2.35 -0.03 -0.82; Ir 0.02 2.35 0.82; Ir -0.03 -2.35 0.82; Ir -2.35 0.03 -0.82; O -0.88 -1.41 2.38; O 0.88 1.41 2.38; O 1.41 -0.88 -2.39; O -1.41 0.88 -2.39; Ir -0.01 2.28 -2.39; Ir 2.28 0.01 2.39; Ir -2.28 -0.01 2.39; Ir 0.01 -2.28 -2.39; O -0.85 3.14 -0.79; O 3.15 0.84 0.79; O 0.84 -3.15 -0.79; O -3.15 -0.84 0.79", "strain energy of the fixed cell, eV": 0.07}}}, "compared": {"Ir-rich": {"lowest of these sites": {"r²SCAN": "Ir site", "PBEsol": "Ir site", "RPBE": "Ir site", "optB86b-vdW": "Ir site"}, "each route's highest saddle over the guest on its lowest site, eV": {"as an interstitial": {"r²SCAN": 2.93, "PBEsol": 3.55, "RPBE": 3.48, "optB86b-vdW": 3.42}, "by Ir vacancies": {"r²SCAN": 8.17, "PBEsol": 7.17, "RPBE": 5.89, "optB86b-vdW": 7.15}}, "lowest of these routes": {"r²SCAN": "as an interstitial", "PBEsol": "as an interstitial", "RPBE": "as an interstitial", "optB86b-vdW": "as an interstitial"}}, "O-rich": {"lowest of these sites": {"r²SCAN": "Ir site", "PBEsol": "Ir site", "RPBE": "Ir site", "optB86b-vdW": "Ir site"}, "each route's highest saddle over the guest on its lowest site, eV": {"as an interstitial": {"r²SCAN": 5.79, "PBEsol": 6.2, "RPBE": 5.3, "optB86b-vdW": 6.26}, "by Ir vacancies": {"r²SCAN": 5.31, "PBEsol": 4.51, "RPBE": 4.06, "optB86b-vdW": 4.31}}, "lowest of these routes": {"r²SCAN": "by Ir vacancies", "PBEsol": "by Ir vacancies", "RPBE": "by Ir vacancies", "optB86b-vdW": "by Ir vacancies"}}}, "notes_on_the_results": {"doubts": ["The route by Ir vacancies has doubts, which its own record lists."]}, "run_times": ["r²SCAN relaxation of the perfect supercell, in our DFT code (144 atoms): 59 s on 16 vCPUs (AMD EPYC).", "r²SCAN single points at the full cutoff, on the fine mesh with a search for lower electronic states, and on the coarse mesh, in our DFT code, 6 runs (144 to 145 atoms): 539 to 1,676 s each on 32 vCPUs (AMD EPYC, Intel Xeon).", "single points in PBEsol, RPBE, optB86b-vdW, in our DFT code, 3 runs (144 to 145 atoms): 159 to 5,497 s each on 8 vCPUs (AMD EPYC, Intel Xeon).", "relaxations of a reference crystal or molecule in each functional, in our DFT code, 8 runs (1 to 6 atoms): 8 to 46 s each on 8 vCPUs (AMD EPYC).", "a search for single sites' forms with the learned potential PET-MAD-S 1.6, which only proposes structures, 2 runs (144 atoms): 115 to 345 s each on 4 vCPUs (AMD EPYC, Intel Xeon).", "r²SCAN relaxations of one site, in our DFT code, 2 runs (144 atoms): 514 to 1,062 s each on 8 vCPUs (AMD EPYC).", "single points in PBEsol, RPBE, optB86b-vdW, in our DFT code (144 atoms): 1,830 s on 16 vCPUs (AMD EPYC).", "a search for forms and paths with the learned potential PET-MAD-S 1.6, which only proposes structures (145 atoms): 875 s on 8 vCPUs (Intel Xeon).", "a stretch of the search for the lowest path, which is many r²SCAN relaxations and elastic bands, in our DFT code, 7 runs (145 atoms): 4 to 4,556 s each on 16 vCPUs (AMD EPYC, Intel Xeon).", "single points in HSE06, in our DFT code (145 atoms): 680 s on one H200."]}